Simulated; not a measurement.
{"formula": "Ca3Rh3Zn", "space_group": "Cmcm", "property": "orbital make-up of the electronic states", "method": {"name": "r²SCAN, with Löwdin's projections of the states", "program": "our DFT code", "known_error": "In our tests on 61 crystals, our DFT code and VASP agreed within 0.05 eV on a centre and 1 point on a share nine times in ten, but another choice of orbitals often changes a share by 10 to 60% of itself, and typically moves a centre by 0.1 eV, or by 0.3 for an early metal's d and 0.7 for a metal's p."}, "notes": ["Our DFT code projects the states on free atoms' orbitals, made orthogonal by Löwdin's method, and our own script averages over energy, so counts and shares are approximate.", "A shell's centre is the mean energy of the middle 80% of its filled states, over all its element's atoms, and its marks are the means around their 10% and 90% points. Its count includes its share of the bonds, so a formally empty shell has one too.", "In our tests against measurement (in arXiv:1505.05245 and arXiv:2007.11150), r²SCAN put the d states of Zn and Cd 1.6 to 3.2 eV too high.", "Energies are from the Fermi level, and states are counted down to −12 eV, or −17 for Zn 3d. A shell may have gaps between its marks, so its centre is a mean and needn't be a level. Weight in a distant band can pull a mark far out, and the centre too.", "Densities of states are of both spins, and are converged to about 5%, except beside narrow peaks and in dips. Those at the Fermi level are averaged over about 0.1 eV, so beside a steep edge they take in its tail.", "The rest of the states lies in shells that aren't named, such as most elements' outer s, or in no orbital, as between the atoms. Most metals' empty p shells aren't projected on, so their neighbours' counts and shares take in part of that weight.", "The empty d shell of Ca is projected on for the shares, and not for the counts.", "The d shell of Ca is wide enough to take in part of the neighbours' states, so its weight at the Fermi level can be too high."], "values": {"filled_shells": {"Rh 4d": {"electrons_per_atom": 8.8, "centre_eV": -1.89, "lower_mark_eV": -3.2, "upper_mark_eV": -0.6}, "Zn 3d": {"electrons_per_atom": 10.0, "centre_eV": -6.92, "lower_mark_eV": -7.0, "upper_mark_eV": -6.8}}, "states_at_the_fermi_level_per_eV_per_atom": 0.38, "mean_states_per_eV_per_atom_in_ranges_from_the_fermi_level": {"−1.5 to 0 eV": 1.09, "−0.3 to 0 eV": 0.64, "0 to 0.3 eV": 0.32, "0 to 1.5 eV": 0.44}, "shares_at_the_fermi_level_percent": {"Rh 4d": 67, "Ca 3d": 11, "Zn 3d": 1, "the rest": 21}, "states_at_the_fermi_level_per_eV_per_atom_of_its_element": {"Ca 3d": 0.097, "Rh 4d": 0.59, "Zn 3d": 0.021}}, "structure": {"cell": {"a": 4.197, "b": 10.405, "c": 13.405}, "sites": [["Ca", "4c", 0, 0.0039, 0.25], ["Ca", "8f", 0, 0.2867, 0.1061], ["Rh", "4c", 0, 0.7032, 0.25], ["Rh", "8f", 0, 0.4267, 0.5885], ["Zn", "4a", 0, 0, 0]], "relaxed_in": "r²SCAN", "starting_structure": "a calculated one from the Alexandria database"}, "ground_state": {"method": "r²SCAN", "program": "our DFT code", "energy_above_hull_meV_per_atom": 1, "magnetic_order": "none"}, "notes_on_the_results": {"notes": ["Within 1.5 eV of the Fermi level the density of states, per eV and atom and averaged over about 0.1 eV, is highest (2.71) at the lower end of that range. Within 1.5 eV of the Fermi level it is lowest (0.31) at +0.10 eV."]}, "run_times": {"this_property": ["Our DFT code, r²SCAN single point with density of states, 2 runs (14 atoms, 243 k-points, 1,445-point k-mesh for the density of states): 49 to 52 s each on 16 vCPUs (AMD EPYC).", "Of these, the runs added for the analysis of the shells (methods run: r²SCAN) used 13 vCPU-minutes.", "Of these, the runs added for the analysis of the Fermi level (methods run: r²SCAN) used 14 vCPU-minutes.", "A calculation may also rest on runs that weren't added for it."]}}